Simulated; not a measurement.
{"formula": "NbO(PO4)", "space_group": "Pna2_1", "property": "Seebeck coefficient against doping and temperature", "of": {"carriers": "holes"}, "method": {"name": "Boltzmann equation at a constant relaxation time, on r²SCAN's bands with spin–orbit coupling", "program": "The DFT code and BoltzTraP2 26.3.1", "known_error": "In our only tests with gaps over 1 eV in r²SCAN, on three oxides and TiCoSb, whose gaps reach 2.2 eV, it fell short of all 14 measured coefficients, typically by a third. Our checks add no k-points between the lines that a note describes, so a value can occasionally be off by several times what they show, above all where many bands cross near an edge, as in a supercell."}, "notes": ["Each mass is that of one parabolic band with as many holes and the same conductivity or Seebeck coefficient.", "The values without an axis are for grains of all orientations side by side.", "While one sign of carrier conducts, the coefficient depends on how the relaxation time changes with energy, and not on its length. The second set of values has scattering in proportion to the density of states, which in doped crystals missed measurements by more, nearly always falling short, and sometimes had the wrong sign.", "Doping only moves the Fermi level in the static crystal's bands, which is crude at 10²¹ per cm³. Phonon drag and polarons are left out, and whether the crystal can be so doped or so heated isn't calculated.", "The remaining notes are on the crystal's structure and ground state.", "The gap in r²SCAN is typically 20 to 30% too narrow, by our tests."], "caution": "Some of these results are doubtful; see the notes after them.", "values": {"net_doping_per_cm3": [1e+18, 1e+19, 1e+20, 1e+21], "seebeck_coefficient_microvolt_per_K": {"300 K": [700, 502, 305, 116], "600 K": [763, 564, 366, 170], "900 K": [803, 604, 406, 210]}, "seebeck_coefficient_with_scattering_by_density_of_states_microvolt_per_K": {"300 K": [678, 480, 284, 112], "600 K": [745, 547, 349, 152], "900 K": [776, 578, 380, 180]}, "seebeck_coefficient_by_axis_microvolt_per_K": {"a": {"300 K": [683, 484, 286, 86], "600 K": [802, 604, 408, 239], "900 K": [906, 707, 510, 325]}, "b": {"300 K": [657, 458, 260, 66], "600 K": [738, 540, 342, 160], "900 K": [799, 600, 403, 215]}, "c": {"300 K": [716, 518, 320, 127], "600 K": [765, 567, 368, 167], "900 K": [793, 594, 396, 196]}}, "conductivity_over_relaxation_time_1e18_per_ohm_m_s": {"300 K": [0.0092, 0.092, 0.91, 8.0], "600 K": [0.0073, 0.073, 0.72, 6.6], "900 K": [0.0058, 0.057, 0.57, 5.3]}, "conductivity_over_relaxation_time_by_axis_1e18_per_ohm_m_s": {"a": {"300 K": [0.0016, 0.016, 0.16, 1.2], "600 K": [0.0012, 0.012, 0.12, 1.1], "900 K": [0.0014, 0.014, 0.14, 1.4]}, "b": {"300 K": [0.0063, 0.063, 0.6, 3.7], "600 K": [0.0036, 0.036, 0.35, 2.8], "900 K": [0.0027, 0.027, 0.27, 2.4]}, "c": {"300 K": [0.02, 0.2, 2.0, 19], "600 K": [0.017, 0.17, 1.7, 16], "900 K": [0.013, 0.13, 1.3, 12]}}, "fermi_level_below_the_valence_band_top_eV": {"300 K": [-0.16, -0.1, -0.03, 0.05], "600 K": [-0.36, -0.24, -0.12, 0.02], "900 K": [-0.58, -0.41, -0.23, -0.03]}, "conductivity_mass_in_electron_masses": {"300 K": [3.1, 3.1, 3.1, 3.5], "600 K": [3.9, 3.9, 3.9, 4.3], "900 K": [4.9, 4.9, 4.9, 5.3]}, "seebeck_mass_in_electron_masses": {"300 K": [5.0, 5.0, 4.9, 4.3], "600 K": [4.0, 4.0, 4.0, 3.7], "900 K": [3.7, 3.7, 3.6, 3.5]}, "highest_power_factor_over_relaxation_time_1e10_W_per_m_K2_s": {"300 K": 12, "600 K": 19, "900 K": 23}, "doping_at_that_power_factor_per_cm3": {"300 K": 5e+20, "600 K": 9e+20, "900 K": 1e+21}, "seebeck_coefficient_at_that_power_factor_microvolt_per_K": {"300 K": 173, "600 K": 183, "900 K": 210}, "gap_of_these_bands_eV": 2.9}, "structure": {"cell": {"a": 11.329, "b": 6.703, "c": 5.35}, "sites": [["Nb", "4a", 0.0624, 0.1676, 0], ["P", "4a", 0.154, 0.4716, 0.4895], ["O", "4a", 0.005, 0.017, 0.2723], ["O", "4a", 0.082, 0.6652, 0.5008], ["O", "4a", 0.1221, 0.3363, 0.7078], ["O", "4a", 0.1329, 0.3696, 0.2394], ["O", "4a", 0.2147, 0.0272, 0.0063]], "relaxed_in": "r²SCAN", "starting_structure": "a calculated one from the Materials Project"}, "ground_state": {"method": "r²SCAN", "program": "dft", "energy_above_hull_meV_per_atom": 0, "magnetic_order": "none"}, "notes_on_the_results": {"notes": ["The bands have a gap of 2.90 eV, against a gap of 2.90 eV without spin–orbit coupling.", "Within 0.3 eV of their top, the valence bands have maxima at the zone-boundary point k = (0.5, 0.5, 0) (one valley, shared by 2 bands), at Γ (one valley, 0.02 eV lower), at a point near k = (0, 0.37, 0) (2 valleys, 0.15 eV lower), at the zone-boundary point k = (0, 0.5, 0) (one valley, in one spin–orbit branch, 0.22 eV lower) and further off at other points. Here k is in the reciprocal axes of the conventional cell. Valleys with a barrier of under 15 meV between them count as one. Where the coupling parts the spins, a valley that is named for a point may lie beside it. Where two bands cross, the interpolation can make the crossing look like a valley.", "The sums count the calculated bands' states within 1.2 eV of the band edges, with BoltzTraP2's limit on the Fermi function's argument (fd._FD_XMAX) set to 60. For the second set, our script finds the mean squared velocity at each energy in bins of 0.005 meV, on up to eight randomly shifted k-meshes.", "BoltzTraP2 interpolated the bands from 366 k-points that symmetry leaves distinct, and misses further points near the edges by about 1 meV. The crystal's lattice planes lie up to 11.3 Å apart, so each k-point near a band edge was put on a line of 12 across the zone, at right angles to those planes. As a check, the sums were repeated with lines of half as many, and with a Fourier series that is smoother from one line to the next, each time with other random shifts. That changes the given tables of Seebeck coefficients and conductivities by 4% or less, with a coefficient's size taken as at least 86 μV/K and at most 500.", "The highest power factor is sought among the dopings of 10¹⁷ to 10²¹ per cm³ that give the coefficient the carriers' own sign, and leave the Fermi level within 0.5 eV of the gap. At 900 K it is still rising at one of those limits."]}, "run_times": {"this_property": ["r²SCAN+SOC single point with band energies, 3 runs (28 atoms, 24 k-points): from 18 s (bands at 28 k-points) to 3.2 min (bands at 166 k-points) on 16 vCPUs, summing to 5.5 min.", "r²SCAN+SOC single point with band energies (28 atoms, 24 k-points, bands at 119 k-points): 2.4 min on 16 vCPUs (Intel Xeon).", "BoltzTraP2, band interpolation and Boltzmann transport, 3 runs (28 atoms, 40 bands): from 27 s (284 irreducible k-points) to 33 s (366 irreducible k-points) on 4 vCPUs (AMD EPYC), summing to 88 s.", "BoltzTraP2, band interpolation and search for valleys (28 atoms, 40 bands, 253 irreducible k-points): 3 s on 4 vCPUs (AMD EPYC).", "Together these used 2.2 vCPU-hours."]}}